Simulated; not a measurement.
{"step": "SiN* → N* + Si*", "face": "Rh(111)", "about": "Part of a survey of atoms and small clusters of C, B, Si and P, some with N or O, which a precursor or co-reactant might leave in the thermal atomic layer deposition of Rh on itself. The slab was cut from the crystal at rev-vdW-DF2's lattice (a = 3.811 Å), and is 6.6 Å thick, with its lowest 50% of atoms held. In rev-vdW-DF2's tests of this slab with Cl, CO and an adatom, a finer k-mesh than the energies' moved an energy of adsorption by up to 0.01 eV (0.6%), a wider cell (where the site was the same) by 0.04 eV (2.1%), and more held layers by 0.06 eV (3.0%), where the percentages are of those energies' mean size. The clean slab has no moment in rev-vdW-DF2, but r²SCAN+rVV10 has a magnetic state that is 3 meV an atom lower, which isn't used.", "method": "Plane-wave PAW DFT in our DFT code. rev-vdW-DF2 made the structures and vibrations, from starts that learned potentials proposed, and r²SCAN+rVV10, optB88-vdW and RPBE are single points on those structures. optB88-vdW is close kin to rev-vdW-DF2, so their agreement shows little, and RPBE has no dispersion, so it binds large fragments too weakly. A star marks what is adsorbed. Each fragment is alone in its cell on a clean face, where a film that grows is crowded and rough. Energies are electronic, with no zero-point energy unless they say so. The slab is Rh64, with its lowest 32 atoms held, in a cell of 1.01 nm² by 22.5 Å, with a dipole correction. Its k-mesh is 2×2 shifted for structures and 3×3 shifted for energies, which are extrapolated from a Gaussian smearing of 0.2 eV. Each energy had a search for lower electronic states. rev-vdW-DF2's also tested for a magnet, and the other methods have spin only where it found one. Wavenumbers are with the slab held still, so by the reduced mass the stretch of a bond to one of its atoms is too low, by up to about half where that atom is much the lighter. Reactants and products are each at their lowest found, and apart, from runs that aren't among those timed here. Atoms count as bonded within 1.22 times the sum of their covalent radii plus 0.1 Å, and hollows of different stacking aren't told apart.", "search": "The learned potential PET-MAD began 18 scans and 40 guesses with the bonds half made, and refined the lowest, which it also tried at 24 other places. Another learned potential climbed from 32 copies of the lowest tops. DFT tried 2 of the lowest paths, and a lower one may exist. Moves between sites and conformers are taken to be faster than the step. One calculator jumped between all these structures, which is the likely cause of any warning on its trajectory's energy.", "known_errors": ["Against 15 barriers of small molecules on Ru, Rh, Ir and NiAl, derived from measurements (three are those of functionals that match molecular beams, one of them RPBE), the mean absolute error was 0.41 eV (46% of the mean size) in rev-vdW-DF2, 0.50 (55%) in r²SCAN+rVV10, 0.35 (39%) in optB88-vdW and 0.16 (18%) in RPBE. On average rev-vdW-DF2 put the 7 from the gas 0.56 eV (77%) too low, the 5 splittings on the surface 0.29 eV (31%) too low and the 3 recombinations 0.28 eV (22%) too high. In rev-vdW-DF2, 29 differences between them of over 0.2 eV (0.87 on average) were 58% off, and 86% had the right sign. So rev-vdW-DF2 missed our pass mark (0.2 eV and 25%, with differences under 50% off and 85% right in sign). RPBE met it. Trends between faces are barely tested. No measured case had a halogen, a precursor or a large ligand, or was on Mo or a silicide.", "No measured case had B, Si, P, a bare cluster or a C–C scission, and the error in an energy of formation grows with each atom.", "A random 162 steps were searched again on PET-MAD alone, about three times as hard and from another seed. In rev-vdW-DF2 its top was over 0.1 eV lower (about 14% of a typical barrier) in 24, and that much higher in 11. Only 10 of the lower ones were converged saddles that lead to the products, and those were at most 0.5 eV lower.", "As a test of the program alone, VASP made r²SCAN+rVV10 single points on the same structures for 1099 steps of smaller fragments without spin. Its barriers differed from our DFT code's by a mean 0.004 eV (0.6% of their mean size), and by at most 0.03."], "outcome": "The top is a saddle that was converged on DFT's forces, with a negative curvature along its mode. DFT relaxations from its two sides gave the structures before and after it. Those could stop at 0.05 eV/Å, so either may be a shelf and no true minimum.", "top_above_the_reactants_eV": {"rev-vdW-DF2": 0.29, "r²SCAN+rVV10": 0.33, "optB88-vdW": 0.31, "RPBE": 0.29, "range": "0.04 eV, 13% of their mean size (0.04 eV without RPBE)"}, "reaction_energy_eV": {"rev-vdW-DF2": -0.53, "r²SCAN+rVV10": -0.66, "optB88-vdW": -0.49, "RPBE": -0.48, "range": "0.18 eV, 33% of their mean size (0.17 eV without RPBE)", "signs": "agree"}, "rates": {"about": "By transition-state theory, at kT/h over the highest in free energy of the top and the two sides, with no tunnelling, diffusion or count of equivalent paths. Where two fragments meet, a constant is per site, and is to be multiplied by both coverages. The adsorbate's atoms vibrate harmonically on a rigid slab, with imaginary modes and those under 50 cm⁻¹ raised to that, which understates the entropy of what is loosely bound.", "°C": [200, 300, 400], "forward": {"rev-vdW-DF2_zero_point_change_to_the_top_eV": -0.01, "rev-vdW-DF2_prefactor_over_the_top_at_300_°C_per_s": "2.6e+12", "log10_rate_constant_per_s": {"rev-vdW-DF2": [9.5, 10.0, 10.4], "r²SCAN+rVV10": [9.0, 9.6, 10.1], "optB88-vdW": [9.3, 9.9, 10.2], "RPBE": [9.4, 10.0, 10.4], "range": [0.5, 0.4, 0.3], "range_without_RPBE": [0.5, 0.4, 0.3]}}, "backward": {"rev-vdW-DF2_zero_point_change_to_the_top_eV": -0.03, "rev-vdW-DF2_prefactor_over_the_top_at_300_°C_per_s": "6.9e+12", "log10_rate_constant_per_s": {"rev-vdW-DF2": [4.4, 5.9, 7.0], "r²SCAN+rVV10": [2.5, 4.3, 5.6], "optB88-vdW": [4.7, 6.1, 7.1], "RPBE": [4.9, 6.3, 7.3], "range": [2.4, 2.0, 1.7], "range_without_RPBE": [2.2, 1.8, 1.5]}}}, "in_rev-vdW-DF2": {"apart": {"SiN*": "N to 3 Rh; Si to 3 Rh", "N*": "N to 3 Rh", "Si*": "Si to 3 Rh"}, "along_the_path": {"before": {"eV_against_the_top_on_the_structures_mesh": -0.23, "parting_N1–Si2_Å": 1.82, "bonded": "N to 3 Rh; Si to 3 Rh"}, "top": {"eV_against_the_top_on_the_structures_mesh": 0.0, "parting_N1–Si2_Å": 2.22, "bonded": "N to 3 Rh; Si to 3 Rh"}, "after": {"eV_against_the_top_on_the_structures_mesh": -0.56, "parting_N1–Si2_Å": 3.14, "bonded": "N to 3 Rh; Si to 3 Rh"}}, "at_the_top": {"bonds_to_the_slab_Å": {"N1–Rh(s)": [1.92, 1.95, 1.99], "Si2–Rh(s)": [2.3, 2.34, 2.86]}, "own_bonds_Å": {"N1–Si2": 2.22}, "bader_charge_e": 0.03, "bader_charges_e": {"N1": -0.84, "Si2": 0.87}, "work_function_eV": {"clean": 5.43, "with_it": 5.37}, "d_band_centre_of_the_bonded_atoms_when_clean_eV": -1.77, "largest_move_of_a_slab_atom_Å": 0.14, "wavenumbers_cm-1": "175i 204 306 344 423 494", "structure_Å": "N1 0.00 0.00 1.22; Si2 -2.10 0.29 1.87; Rh(s) 0.02 1.56 0.10; Rh(s) 1.40 -0.83 0.13; Rh(s) -1.31 -0.90 0.02; Rh(s) -4.01 -0.83 0.07; Rh(s) -2.70 1.58 0.07"}}, "run_times": ["a search for a fragment's poses with the learned potential PET-MAD (66 atoms): 62 s on 16 vCPUs (AMD EPYC).", "a search for a step's saddles with the learned potential PET-MAD (66 atoms): 308 s on 16 vCPUs (AMD EPYC).", "rev-vdW-DF2 search for a saddle and its ends in our DFT code, with the learned potential PET-MAD choosing the steps (66 atoms): 454 s on 16 vCPUs (AMD EPYC).", "rev-vdW-DF2 relaxation of a slab in our DFT code (64 atoms): 27 s on 16 vCPUs (AMD EPYC).", "rev-vdW-DF2 single point on a slab in our DFT code, with a search for lower electronic states, 3 runs (64 to 66 atoms): 21 to 260 s each on 16 vCPUs (AMD EPYC).", "r²SCAN+rVV10 single point on a slab in our DFT code, with a search for lower electronic states, 2 runs (64 to 66 atoms): 103 to 475 s each on 16 vCPUs (AMD EPYC, Intel Xeon).", "optB88-vdW single point on a slab in our DFT code, with a search for lower electronic states, 2 runs (64 to 66 atoms): 40 to 43 s each on 16 vCPUs (AMD EPYC).", "RPBE single point on a slab in our DFT code, with a search for lower electronic states, 2 runs (64 to 66 atoms): 26 to 43 s each on 16 vCPUs (AMD EPYC).", "searches for saddles and their ends with a learned potential, and not DFT (66 atoms): 11 s on one shared H100.", "rev-vdW-DF2 force constants of an adsorbate by finite differences in our DFT code (66 atoms): 146 s on 16 vCPUs (AMD EPYC)."]}